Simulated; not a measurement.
{"material": "amorphous Si₂₉Ge₂₃S₂₄Se₂₄", "nominal_atomic_percent": {"Ge": 23.0, "S": 24.0, "Se": 24.0, "Si": 29.0}, "how_its_cells_were_made": "A learned potential (a NEP) cooled 6 melts of about 100 atoms (starting temperature 1200 K) at 0.7 K/ps, under 0.3 GPa, and another, PET-MAD, annealed them. VASP, in r²SCAN+rVV10 without spin, then relaxed each glass's atoms and volume at 0 K. The melts were cooled under a load, which was chosen to bring six trial glasses near their measured densities. So fast a quench leaves more disorder than a real glass has, and the composition may really crystallise or unmix.", "cell": "Number 3 of 6. One cell's values scatter about the glass's.", "atoms_in_the_cell": {"Ge": 23, "S": 24, "Se": 24, "Si": 29}, "structure": {"method": "A learned potential's quench, last relaxed in r²SCAN+rVV10 by our DFT code.", "cubic_cell_side_angstrom": 13.553, "positions_angstrom": {"Ge": [[4.22, 8.73, 13.07], [9.25, 3.04, 3.54], [13.43, 5.17, 1.31], [7.59, 12.56, 9.62], [8.72, 10.27, 9.73], [10.14, 13.46, 0.08], [3.43, 10.5, 4.36], [7.43, 6.55, 4.25], [2.64, 10.0, 6.7], [10.7, 5.62, 1.12], [9.29, 1.94, 1.34], [7.86, 2.12, 6.9], [7.62, 13.31, 7.29], [12.32, 2.36, 12.63], [7.08, 2.88, 4.73], [10.61, 11.81, 2.0], [3.99, 5.62, 4.46], [9.63, 5.45, 3.31], [6.78, 11.62, 5.68], [0.67, 6.25, 3.51], [10.14, 8.7, 7.98], [1.94, 2.14, 4.51], [1.3, 13.16, 8.79]], "S": [[6.04, 9.9, 1.5], [7.02, 4.79, 0.95], [5.93, 10.4, 7.59], [7.38, 9.26, 11.37], [8.67, 11.46, 3.27], [6.26, 5.95, 11.58], [3.09, 1.8, 0.17], [11.23, 8.05, 4.9], [2.93, 4.33, 7.13], [11.68, 10.38, 7.77], [13.03, 4.9, 4.89], [9.19, 4.13, 11.72], [12.44, 13.15, 9.66], [7.58, 8.63, 5.14], [13.31, 7.54, 12.6], [1.5, 0.36, 3.02], [11.2, 2.5, 8.53], [4.2, 0.91, 7.53], [2.84, 5.96, 12.36], [9.91, 12.95, 7.2], [3.8, 3.16, 10.08], [13.24, 2.76, 1.28], [5.45, 6.93, 2.89], [6.33, 2.06, 12.54]], "Se": [[9.04, 0.71, 10.52], [3.79, 3.3, 3.11], [9.4, 7.28, 13.45], [0.81, 1.94, 8.23], [11.76, 9.79, 1.19], [0.97, 6.68, 9.22], [0.37, 10.14, 10.46], [0.77, 8.44, 6.34], [4.2, 7.51, 6.5], [0.43, 13.02, 13.42], [13.54, 3.99, 11.24], [11.02, 2.09, 4.84], [7.36, 7.11, 8.38], [10.43, 10.79, 11.36], [3.04, 10.64, 12.28], [1.28, 12.41, 6.35], [7.15, 3.33, 8.83], [4.21, 8.47, 10.11], [5.4, 12.82, 10.59], [7.76, 12.29, 13.44], [2.7, 8.43, 1.73], [12.1, 12.04, 3.89], [10.03, 5.24, 6.94], [11.1, 7.32, 9.83]], "Si": [[6.36, 7.72, 10.43], [10.58, 0.49, 8.86], [13.13, 7.99, 10.51], [1.27, 1.2, 1.12], [4.03, 4.95, 8.9], [2.35, 11.86, 0.52], [5.3, 13.36, 2.71], [10.1, 2.92, 6.74], [13.29, 8.41, 4.37], [4.67, 8.99, 2.94], [10.35, 3.58, 13.45], [4.66, 12.49, 4.76], [3.06, 0.31, 5.78], [5.78, 2.1, 2.91], [5.86, 13.54, 12.68], [2.95, 2.48, 8.25], [13.17, 10.27, 2.92], [6.99, 11.83, 2.05], [6.13, 5.09, 7.86], [11.98, 11.02, 9.74], [8.06, 5.57, 12.77], [11.16, 5.91, 5.05], [7.05, 2.64, 0.94], [1.93, 10.57, 2.43], [0.68, 5.61, 12.61], [6.13, 4.94, 5.49], [6.18, 8.5, 6.75], [4.05, 13.46, 0.7], [2.96, 6.52, 10.27]]}}, "density": {"method": "The volume that VASP's r²SCAN+rVV10 gave after the learned potential's quench.", "known_error": "It was about 4% under the measured density in 32 chalcogenide glasses and films.", "g_per_cm3": 3.43}, "thermal_conductivity": {"method": "Calculated by the harmonic theory of Allen and Feldman, in r²SCAN+rVV10 without spin, by our plane-wave PAW DFT code. That relaxed the cell's atoms again at its volume, to 0.003 eV/Å, and found its force constants by perturbation theory, at 300 eV and Γ. They were interpolated to 4×4×4 wavevectors. The long-ranged forces of the Born charges are left out in this cell, where the filled and empty levels at that k-point, which may be a defect's, lie within 0.5 eV, and the levels there are smeared by 0.05 eV. A mode's diffusivity sums its couplings to the others by the heat flux, and we gave that sum's delta function a Gaussian's standard deviation of 0.61 meV, which is four spacings of the lower half of the modes. The modes have Bose–Einstein statistics, and the structure is frozen at every temperature. Anharmonicity, the long free paths of sound waves, any electrons' heat and a film's interfaces are left out.", "known_error": "It usually reads low, and it failed its check on changes. For about 35 chalcogenide glasses and films at room temperature, it gave a median of about 0.75 of the measured value, and 0.6 to 1.15 for eight in ten. Most bulk selenides read about 0.7, as did Ge₂Sb₂Te₅, the best-measured film, while one laboratory's films and two Te-rich glasses mostly read high. It followed the changes among bulk Ge–Ga–Se glasses, but among like tellurides it did worse than assuming none. Other temperatures are unchecked, and many such glasses soften or crystallise below 600 K.", "at_300_k_w_per_m_k": 0.231, "along_x_y_and_z_at_300_k_w_per_m_k": [0.239, 0.263, 0.191], "by_temperature_w_per_m_k": {"100 K": 0.191, "150 K": 0.212, "200 K": 0.222, "250 K": 0.228, "300 K": 0.231, "400 K": 0.234, "500 K": 0.236, "600 K": 0.237}}, "run_times": ["r²SCAN+rVV10 relaxation, perturbation theory and Allen–Feldman sums in our DFT code (100 atoms): 675 s on 16 vCPUs (AMD EPYC)."]}